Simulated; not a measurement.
{"material": "amorphous SiO₂/largely crystalline HfO₂ with an oxide layer of 75% Nb and 25% Sn", "family": "dipole layers between amorphous silica and largely crystalline hafnia", "design": {"dopant": "Nb", "codopant": "Sn", "share": 25}, "added_cations_1e14_per_cm2": {"Nb": 5.44, "Sn": 1.81}, "method": "Learned potentials made this structure. NEP89 quenched the two films, and PET-MAD relaxed them, and then, with every mass set to 25 u, melted the middle of the stack at 5000 K, held it at 3200 K for 4.5 ps, cooled it to 1400 K in 9 ps and then to 100 K, and relaxed it. r²SCAN at 500 eV (PAW, Γ point, dipole correction) then relaxed it for up to 12 steps, towards 0.12 eV/Å. Atoms tagged 0 stayed where the potentials put them, and those tagged 2 moved as one body. The undoped stacks' and crystalline oxides' values were calculated beforehand in the DFT code, with the same PAW files. A threshold shift is the vacuum step of a blank, which is the same stack with a layer of HfO₂, less this stack's.", "check_against_measurements": "This method missed its check: for six elements, differences between mean shifts were 0.32 V off, where 0.25 was allowed and predicting no change gives 0.44. That supports a large change's direction, and not its size. The other quantities are unchecked. No measured shift was compared for Nb. No measured shift was compared for Sn.", "limits": "There is no silicon channel, gate metal or fixed charge, and the layer was put at the interface by hand. The potentials have no explicit long-range electrostatics. PET-MAD's energies favour large dipoles more than r²SCAN's do, so it probably exaggerates differences between layers. The slab's free faces can set its gap. The melt's height is fixed by an assumed volume for each oxide, which the added thickness mostly repeats.", "note": "This is one small glass. Its step scatters from glass to glass by 0.6 to 1.2 V, depending on the layer, so only the mean of many is a prediction. A state's shares are as the DFT code divides it among the atoms, and another division would give other shares.", "zero_of_the_shifts": "The blank only adds HfO₂ to HfO₂, which should shift nothing, yet its vacuum step lies 0.26 ± 0.05 V from that of the stack with no layer, for an unknown cause. So the zero of these shifts is unsure by about that much, and those from the blank were mostly more negative than the measured ones. This layer's mean shift is negative from the blank and positive from the stack with no layer, so the calculation doesn't show which way it moves a threshold.", "threshold_shift_of_all_cells_V": {"mean": -0.261, "standard_error": 0.077, "cells": 123, "mean_from_the_stack_with_no_layer": 0.012}, "r2SCAN": {"vacuum_step_hafnia_less_silica_eV": -1.478, "slab_gap_eV": 3.435, "highest_filled_state_shares": {"O": 0.95, "Si": 0.0, "Hf": 0.03, "Nb": 0.01, "Sn": 0.0}, "lowest_empty_state_shares": {"O": 0.34, "Si": 0.0, "Hf": 0.09, "Nb": 0.57, "Sn": 0.0}, "threshold_shift_V": 0.471, "largest_force_left_eV_per_angstrom": 0.087, "dopants": {"Nb": {"effective_coordination_number": 4.56, "oxygen_bond_angstrom": 1.912, "share_of_its_oxygens_on_Si": 0.11, "share_of_its_oxygens_on_Hf": 0.7}, "Sn": {"effective_coordination_number": 4.4, "oxygen_bond_angstrom": 1.976, "share_of_its_oxygens_on_Si": 0.12, "share_of_its_oxygens_on_Hf": 0.5}}, "Si_O_Si_bridges": 45, "oxygens_on_one_Si": 6, "O_O_bonds": 0}, "structure_from_the_learned_potentials": {"cell_angstrom": [10.5, 10.5, 30.0], "elements": "O Si O Si O O O O O O Si O Si O O O O Si O Si O O O Si O O Si O O O O Si Si Si O O Si O Si O O O O O O O Si Si Si O Si O Si Si O Si O O O O Si O Si Si O O O O O O Si O O Hf O O Hf Hf Hf Hf O Hf O O Hf O Hf Hf Hf Hf O Hf O O O Hf O O Hf Hf O O O O O O O O O O O Hf Hf O O O O O Hf O Hf Hf O Hf Hf O O O Hf O O O O O O O Hf O O O O O O O O Nb Nb O Nb O Nb Sn O Nb O O O O O O O O O O O O Sn O O O Nb", "tags": "011100111010010010100100011001100000111000110001110100000111101111111011211212222112122221111221122112222122121211212221211211122221121111121211111111111111111111111111111", "positions_angstrom": [[3.092, 1.121, 7.761], [10.116, 7.438, 12.248], [4.851, 7.716, 11.071], [6.395, 8.236, 11.026], [2.183, 6.984, 5.97], [3.866, 6.94, 8.011], [1.676, 2.434, 9.439], [7.308, 6.902, 11.093], [2.307, 8.656, 11.982], [9.058, 6.115, 8.679], [2.446, 10.204, 11.555], [5.565, 9.463, 7.603], [1.804, 0.98, 8.727], [0.674, 4.872, 9.876], [3.583, 2.873, 5.947], [0.832, 9.074, 6.609], [9.79, 2.788, 10.414], [8.568, 6.41, 7.169], [2.123, 10.421, 9.957], [7.041, 9.083, 8.165], [3.903, 4.361, 8.244], [0.912, 6.64, 12.812], [1.005, 6.893, 8.282], [4.42, 4.039, 6.73], [9.868, 6.897, 6.28], [10.148, 9.024, 12.485], [7.638, 1.705, 12.384], [9.535, 0.22, 5.601], [8.294, 2.97, 8.23], [5.594, 4.231, 14.989], [3.974, 0.122, 12.019], [8.001, 0.454, 6.133], [0.483, 0.132, 6.335], [3.167, 1.306, 6.156], [6.786, 10.088, 5.395], [8.024, 4.979, 6.546], [4.278, 6.314, 11.706], [5.604, 5.724, 9.411], [6.58, 5.501, 10.681], [7.524, 7.674, 7.411], [7.779, 2.079, 5.955], [0.487, 0.898, 7.782], [6.933, 9.033, 9.742], [8.914, 6.96, 13.246], [7.997, 10.326, 7.662], [5.934, 3.531, 6.937], [3.774, 6.914, 6.366], [8.288, 3.001, 9.88], [0.809, 3.352, 10.433], [10.133, 7.189, 10.665], [7.532, 3.424, 6.878], [3.533, 6.61, 13.084], [3.947, 5.738, 9.117], [5.308, 9.598, 6.006], [4.627, 8.132, 5.655], [0.841, 7.464, 6.758], [4.285, 0.281, 5.589], [7.426, 1.922, 10.764], [5.009, 9.565, 14.32], [1.257, 0.556, 12.383], [10.293, 0.019, 13.052], [4.343, 5.45, 5.902], [10.499, 6.25, 9.403], [5.343, 10.282, 12.902], [7.703, 4.417, 10.411], [5.491, 5.245, 11.896], [1.501, 3.256, 11.889], [3.216, 5.814, 10.542], [8.976, 0.795, 12.542], [1.712, 0.873, 5.524], [2.206, 7.542, 13.169], [7.887, 3.064, 13.232], [3.676, 3.175, 22.598], [10.189, 10.157, 16.55], [10.067, 5.187, 20.219], [8.876, 8.422, 24.552], [2.046, 7.391, 16.484], [10.173, 3.17, 24.181], [2.262, 8.423, 23.08], [4.925, 3.171, 24.182], [6.396, 10.171, 22.79], [6.613, 1.539, 18.186], [5.146, 4.708, 17.636], [8.925, 6.67, 22.595], [9.115, 10.154, 20.25], [8.876, 1.424, 24.552], [10.173, 6.67, 24.18], [10.174, 10.17, 24.181], [7.51, 1.421, 23.077], [1.136, 4.614, 19.109], [2.579, 8.379, 20.892], [3.803, 3.104, 20.435], [2.833, 0.247, 18.716], [8.925, 10.17, 22.595], [3.627, 8.424, 24.556], [6.296, 5.122, 19.194], [7.579, 2.096, 16.461], [3.626, 4.928, 24.556], [2.26, 4.924, 23.081], [3.429, 6.513, 20.362], [8.833, 8.726, 15.831], [0.817, 4.921, 24.603], [3.626, 1.424, 24.555], [8.876, 4.923, 24.553], [1.148, 6.673, 22.792], [9.914, 8.341, 19.878], [8.926, 3.171, 22.594], [6.07, 8.42, 24.6], [0.676, 0.103, 20.289], [6.398, 3.17, 22.792], [9.735, 0.598, 18.37], [4.924, 10.17, 24.182], [3.302, 0.704, 16.527], [7.602, 8.502, 20.938], [6.069, 1.421, 24.603], [1.256, 1.063, 16.99], [1.147, 3.171, 22.793], [1.148, 10.173, 22.792], [7.511, 4.921, 23.077], [8.127, 1.463, 20.902], [2.26, 1.422, 23.081], [8.935, 6.801, 20.472], [3.128, 3.913, 14.134], [7.51, 8.422, 23.077], [6.434, 8.513, 19.19], [7.592, 6.722, 18.924], [3.499, 9.089, 16.564], [3.676, 10.172, 22.597], [4.924, 6.67, 24.181], [6.396, 6.671, 22.79], [3.676, 6.674, 22.596], [7.604, 4.986, 20.978], [4.973, 9.669, 20.098], [0.818, 8.421, 24.604], [7.508, 3.452, 18.887], [5.266, 2.193, 19.583], [8.788, 3.318, 20.448], [2.338, 4.835, 20.933], [10.464, 4.043, 17.646], [0.818, 1.42, 24.605], [2.838, 1.183, 14.594], [6.069, 4.92, 24.603], [4.821, 4.865, 20.527], [0.844, 8.798, 17.188], [10.436, 0.161, 14.634], [1.042, 1.331, 18.944], [3.27, 10.108, 20.434], [2.056, 8.108, 14.632], [2.011, 2.625, 13.677], [4.116, 6.691, 16.015], [5.109, 8.252, 15.771], [7.366, 3.436, 15.084], [2.209, 6.35, 18.734], [4.063, 4.45, 16.072], [5.053, 7.043, 19.37], [0.122, 2.735, 19.91], [5.182, 0.791, 17.114], [6.704, 7.159, 15.043], [6.45, 9.289, 12.225], [8.611, 4.976, 15.448], [10.486, 6.64, 15.826], [3.553, 2.806, 16.57], [2.759, 1.404, 21.038], [0.466, 3.16, 14.601], [6.164, 8.582, 17.201], [2.404, 3.0, 18.956], [0.191, 4.661, 15.842], [2.139, 5.24, 16.242], [6.24, 1.129, 13.031], [7.438, 10.293, 18.909], [8.558, 7.064, 15.089]]}, "structure_after_r2SCAN": {"cell_angstrom": [10.5, 10.5, 30.0], "elements": "O Si O Si O O O O O O Si O Si O O O O Si O Si O O O Si O O Si O O O O Si Si Si O O Si O Si O O O O O O O Si Si Si O Si O Si Si O Si O O O O Si O Si Si O O O O O O Si O O Hf O O Hf Hf Hf Hf O Hf O O Hf O Hf Hf Hf Hf O Hf O O O Hf O O Hf Hf O O O O O O O O O O O Hf Hf O O O O O Hf O Hf Hf O Hf Hf O O O Hf O O O O O O O Hf O O O O O O O O Nb Nb O Nb O Nb Sn O Nb O O O O O O O O O O O O Sn O O O Nb", "tags": "011100111010010010100100011001100000111000110001110100000111101111111011211212222112122221111221122112222122121211212221211211122221121111121211111111111111111111111111111", "positions_angstrom": [[3.092, 1.121, 7.761], [10.056, 7.56, 12.238], [4.816, 7.758, 11.066], [6.357, 8.283, 11.024], [2.183, 6.984, 5.97], [3.866, 6.94, 8.011], [1.665, 2.432, 9.446], [7.27, 6.95, 11.095], [2.262, 8.715, 11.928], [9.058, 6.115, 8.679], [2.408, 10.264, 11.516], [5.565, 9.463, 7.603], [1.804, 0.98, 8.727], [0.664, 4.89, 9.848], [3.583, 2.873, 5.947], [0.832, 9.074, 6.609], [9.758, 2.812, 10.399], [8.568, 6.41, 7.169], [2.104, 10.402, 9.915], [7.041, 9.083, 8.165], [3.903, 4.361, 8.244], [0.821, 6.763, 12.883], [1.005, 6.893, 8.282], [4.42, 4.039, 6.73], [9.868, 6.897, 6.28], [10.119, 9.152, 12.427], [7.577, 1.816, 12.361], [9.535, 0.22, 5.601], [8.294, 2.97, 8.23], [5.435, 4.494, 14.919], [3.935, 0.206, 11.934], [8.001, 0.454, 6.133], [0.483, 0.132, 6.335], [3.167, 1.306, 6.156], [6.786, 10.088, 5.395], [8.024, 4.979, 6.546], [4.234, 6.364, 11.713], [5.594, 5.733, 9.415], [6.558, 5.54, 10.696], [7.524, 7.674, 7.411], [7.779, 2.079, 5.955], [0.487, 0.898, 7.782], [6.924, 9.061, 9.741], [8.794, 7.177, 13.201], [7.997, 10.326, 7.662], [5.934, 3.531, 6.937], [3.774, 6.914, 6.366], [8.26, 3.051, 9.871], [0.776, 3.371, 10.397], [10.131, 7.225, 10.669], [7.532, 3.424, 6.878], [3.463, 6.699, 13.073], [3.947, 5.738, 9.117], [5.308, 9.598, 6.006], [4.627, 8.132, 5.655], [0.841, 7.464, 6.758], [4.285, 0.281, 5.589], [7.356, 2.01, 10.743], [4.894, 9.724, 14.246], [1.224, 0.648, 12.296], [10.261, 0.159, 12.967], [4.343, 5.45, 5.902], [10.491, 6.277, 9.407], [5.287, 10.388, 12.826], [7.703, 4.479, 10.408], [5.461, 5.307, 11.913], [1.436, 3.335, 11.862], [3.206, 5.828, 10.538], [8.919, 0.91, 12.48], [1.712, 0.873, 5.524], [2.152, 7.657, 13.156], [7.806, 3.182, 13.21], [3.339, 3.651, 22.536], [9.989, 10.508, 16.443], [9.721, 5.644, 20.125], [8.54, 8.897, 24.49], [1.891, 7.731, 16.466], [9.837, 3.646, 24.118], [1.925, 8.899, 23.018], [4.589, 3.647, 24.12], [6.06, 10.647, 22.728], [6.35, 1.992, 18.172], [4.914, 5.015, 17.561], [8.589, 7.146, 22.532], [8.807, 10.62, 20.19], [8.54, 1.899, 24.49], [9.836, 7.146, 24.118], [9.838, 10.646, 24.119], [7.174, 1.897, 23.015], [0.811, 5.04, 19.055], [2.259, 8.837, 20.823], [3.491, 3.553, 20.374], [2.514, 0.695, 18.673], [8.589, 10.645, 22.533], [3.291, 8.9, 24.494], [5.979, 5.579, 19.117], [7.345, 2.436, 16.426], [3.29, 5.403, 24.494], [1.924, 5.4, 23.019], [3.11, 6.974, 20.28], [8.672, 9.088, 15.675], [0.481, 5.397, 24.54], [3.29, 1.9, 24.493], [8.54, 5.398, 24.491], [0.812, 7.149, 22.729], [9.597, 8.803, 19.836], [8.59, 3.647, 22.532], [5.733, 8.896, 24.538], [0.355, 0.6, 20.228], [6.062, 3.646, 22.73], [9.46, 0.962, 18.257], [4.588, 10.646, 24.119], [3.067, 1.026, 16.531], [7.269, 8.952, 20.88], [5.732, 1.896, 24.541], [0.997, 1.478, 16.908], [0.811, 3.647, 22.731], [0.811, 10.649, 22.73], [7.175, 5.397, 23.015], [7.808, 1.934, 20.828], [1.924, 1.898, 23.019], [8.601, 7.266, 20.407], [3.011, 4.122, 14.039], [7.174, 8.897, 23.015], [6.118, 8.973, 19.126], [7.275, 7.179, 18.862], [3.34, 9.414, 16.564], [3.339, 10.648, 22.535], [4.588, 7.146, 24.118], [6.06, 7.146, 22.728], [3.34, 7.15, 22.534], [7.258, 5.456, 20.915], [4.656, 10.131, 20.045], [0.482, 8.897, 24.542], [7.218, 3.916, 18.821], [4.967, 2.644, 19.567], [8.461, 3.793, 20.393], [1.999, 5.32, 20.867], [10.294, 4.451, 17.509], [0.482, 1.896, 24.542], [2.729, 1.385, 14.567], [5.732, 5.396, 24.54], [4.476, 5.34, 20.428], [0.676, 9.19, 17.076], [10.415, 0.406, 14.535], [0.716, 1.782, 18.834], [2.959, 10.571, 20.396], [2.017, 8.328, 14.575], [1.88, 2.821, 13.667], [3.97, 6.986, 16.058], [4.951, 8.541, 15.764], [7.215, 3.728, 14.997], [1.939, 6.746, 18.605], [3.868, 4.755, 15.964], [4.726, 7.504, 19.267], [-0.235, 3.191, 19.79], [4.922, 1.186, 17.149], [6.557, 7.406, 15.115], [6.396, 9.36, 12.205], [8.481, 5.249, 15.309], [10.281, 6.983, 15.822], [3.281, 3.153, 16.511], [2.446, 1.865, 20.984], [0.34, 3.42, 14.564], [6.026, 9.041, 17.132], [2.094, 3.444, 18.908], [0.045, 5.003, 15.687], [1.974, 5.606, 16.012], [6.183, 1.226, 12.983], [7.139, 10.746, 18.889], [8.41, 7.383, 15.035]]}, "run_times": ["melt and quench of 2 cells with the learned potential PET-MAD, 64 runs (171 atoms): 3,361 to 6,929 s each on 4 vCPUs (AMD EPYC, Intel Xeon).", "r²SCAN relaxation, 128 runs (171 atoms): 155 to 892 s each on 16 vCPUs (AMD EPYC, Intel Xeon).", "HSE06 single point, 4 runs (171 atoms): 633 to 824 s each on 16 vCPUs (AMD EPYC, Intel Xeon)."]}